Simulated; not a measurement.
{"formula": "Sn3TeSe6", "space_group": "P2_1/m", "property": "electric field gradients and quadrupole couplings", "method": {"name": "r²SCAN+rVV10", "program": "dft", "known_error": "These runs use's own PAW data, which differ from the ground state's."}, "notes": ["The gradients are for atoms at rest. Vzz is the tensor's principal value of largest size. A site's number counts its element's sites in the structure's order.", "Spin–orbit coupling is left out, which can move the gradients at and beside Sn and Te. In our tests it moved some heavy elements' by next to nothing, and Bi's in Bi₂Se₃ by over half."], "caution": "Some of these results are doubtful; see the notes after them.", "structure": {"cell": {"a": 10.76, "b": 3.954, "c": 13.237, "beta": 96.89}, "sites": [["Sn", "2e", 0.0518, 0.25, 0.1604], ["Sn", "2e", 0.4437, 0.25, 0.664], ["Sn", "2e", 0.8581, 0.25, 0.4348], ["Te", "2e", 0.6657, 0.25, 0.9461], ["Se", "2e", 0.0985, 0.25, 0.4154], ["Se", "2e", 0.1533, 0.25, 0.9767], ["Se", "2e", 0.1926, 0.25, 0.7049], ["Se", "2e", 0.4993, 0.25, 0.134], ["Se", "2e", 0.6269, 0.25, 0.4782], ["Se", "2e", 0.7682, 0.25, 0.7756]], "relaxed_in": "r²SCAN+rVV10", "starting_structure": "a calculated one from the Alexandria database"}, "values": {"sites": {"Sn1": {"Vzz_1e21_V_per_m2": -11.1, "asymmetry": 0.01}, "Sn2": {"Vzz_1e21_V_per_m2": -9.98, "asymmetry": 0.47}, "Sn3": {"Vzz_1e21_V_per_m2": -9.15, "asymmetry": 0.18}, "Te": {"Vzz_1e21_V_per_m2": -8.6, "asymmetry": 0.41}, "Se1": {"Vzz_1e21_V_per_m2": 10.7, "asymmetry": 0.3, "Vzz_axis": "at 16° to its shortest bond (to Sn)"}, "Se2": {"Vzz_1e21_V_per_m2": -11.7, "asymmetry": 0.65, "Vzz_axis": "towards a neighbouring Sn"}, "Se3": {"Vzz_1e21_V_per_m2": -9.59, "asymmetry": 0.83, "Vzz_axis": "at 69° to its shortest bond (to Sn)"}, "Se4": {"Vzz_1e21_V_per_m2": -24.6, "asymmetry": 0.12, "Vzz_axis": "at 88° to its shortest bond (to Te)"}, "Se5": {"Vzz_1e21_V_per_m2": 11.5, "asymmetry": 0.16, "Vzz_axis": "at 18° to its shortest bond (to Sn)"}, "Se6": {"Vzz_1e21_V_per_m2": 32.1, "asymmetry": 0.09, "Vzz_axis": "towards a neighbouring Te"}}}, "ground_state": {"method": "r²SCAN+rVV10", "program": "dft", "energy_above_hull_meV_per_atom": 105, "magnetic_order": "none"}, "notes_on_the_results": {"notes": ["By Löwdin's projections in the DFT code, Se2's p orbital along the axis of Vzz holds 1.55 electrons, and the two across it 1.46 each on average; Se4's p orbital along the axis of Vzz holds 1.68 electrons, and the two across it 1.38 each on average; Se6's p orbital along the axis of Vzz holds 1.21 electrons, and the two across it 1.57 each on average. These counts move charge from anions to cations, so they compare only between sites with like neighbours, and to about 0.03 electron. In our tests such counts followed large changes of a gradient, but not always those of about 10%.", "At Sn1, Sn2, Sn3 and Te, a coarser mesh of k-points may change the gradient by up to a quarter, or by 0.04 × 10²¹ V/m² where it is small.", "Where the asymmetry is near 1, Vzz's sign and axis say little.", "The remaining notes are on the crystal's structure and ground state.", "The ground state's bands, in r²SCAN+rVV10, touch or overlap only slightly, and that functional can close a real gap."]}, "run_times": {"this_property": ["r²SCAN+rVV10 single point with electric field gradients (20 atoms, 320 k-points): 87 s on 16 vCPUs (Intel Xeon).", "r²SCAN+rVV10 single point with electric field gradients on a coarser k-mesh as a check (20 atoms, 162 k-points): 96 s on 4 vCPUs (Intel Xeon).", "r²SCAN+rVV10 single point (20 atoms, 80 k-points): 39 s on 16 vCPUs (Intel Xeon).", "Together these used 40 vCPU-minutes."]}}